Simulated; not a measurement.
{"formula": "Tl4SnSe3", "space_group": "I4/mcm", "property": "electric field gradients and quadrupole couplings", "method": {"name": "r²SCAN+rVV10", "program": "dft", "known_error": "In our tests on 74 crystals, 83 quadrupole couplings of various elements lay typically 10% from the measured ones, and within 25% four times in five, though small ones can be far off."}, "notes": ["The gradients are for atoms at rest. Vzz is the tensor's principal value of largest size. A site's number counts its element's sites in the structure's order.", "Spin–orbit coupling is left out, which can move the gradients at and beside Tl and Sn. In our tests it moved some heavy elements' by next to nothing, and Bi's in Bi₂Se₃ by over half.", "We haven't compared a gradient at Tl with measurement, so the known error doesn't cover it.", "The remaining notes are on the crystal's structure and ground state.", "A real form can lie above another if it is made at high pressure or temperature. DFT can also misrank two forms, as r²SCAN puts rutile above anatase, and hcp Co above bcc.", "The ground state's two gaps alone don't show whether spin–orbit coupling has inverted the bands."], "caution": "Some of these results are doubtful; see the notes after them.", "structure": {"cell": {"a": 8.425, "c": 12.521}, "sites": [["Tl", "16l", 0.1481, 0.6481, 0.1573], ["Sn", "4c", 0, 0, 0], ["Se", "4a", 0, 0, 0.25], ["Se", "8h", 0.3339, 0.8339, 0]], "relaxed_in": "r²SCAN+rVV10", "starting_structure": "a calculated one from the Materials Project"}, "values": {"sites": {"Tl": {"Vzz_1e21_V_per_m2": -15.4, "asymmetry": 0.26}, "Sn": {"Vzz_1e21_V_per_m2": -3.14, "asymmetry": 0.0}, "Se1": {"Vzz_1e21_V_per_m2": 14.1, "asymmetry": 0.0, "Vzz_axis": "along c (towards a neighbouring Sn)"}, "Se2": {"Vzz_1e21_V_per_m2": 8.72, "asymmetry": 0.68, "Vzz_axis": "at right angles to c"}}}, "ground_state": {"method": "r²SCAN+rVV10", "program": "dft", "energy_above_hull_meV_per_atom": 35, "magnetic_order": "none"}, "notes_on_the_results": {"notes": ["By Löwdin's projections, Se1's p orbital along the axis of Vzz holds 1.41 electrons, and the two across it 1.55 each on average; Se2's p orbital along the axis of Vzz holds 1.45 electrons, and the two across it 1.51 each on average. These counts move charge from anions to cations, so they compare only between sites with like neighbours, and to about 0.03 electron. In our tests an imbalance of under 0.2 electron followed the gradient poorly.", "At Tl and Sn, a coarser mesh of k-points may change the gradient by up to a quarter, or by 0.04 × 10²¹ V/m² where it is small.", "The remaining notes are on the crystal's structure and ground state.", "The crystal lies 35 meV per atom above another structure of this formula, one from the Materials Project in space group P2_1.", "The ground state's bands, in r²SCAN+rVV10, touch or overlap only slightly, and that functional can close a real gap."]}, "run_times": {"this_property": ["r²SCAN+rVV10 single point with electric field gradients, 2 runs (16 atoms): 14 s (200 k-points) and 24 s (432 k-points) on 16 vCPUs (AMD EPYC).", "r²SCAN+rVV10 single point (16 atoms, 200 k-points): 20 s on 16 vCPUs (AMD EPYC).", "Together these used 15 vCPU-minutes."]}}